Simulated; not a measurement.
{"formula": "PrYbS3", "space_group": "Cmcm", "property": "lattice thermal conductivity", "of": {"temperature_K": 600}, "method": {"name": "the phonons' Boltzmann equation with three-phonon, four-phonon and isotope scattering but none by electrons or spins, and wave-like tunnelling between branches, on forces from r²SCAN", "program": "Our DFT code, phono3py 4.13 and FourPhonon 1.3, with our own scripts for the force constants", "known_error": "In our test on six metals, against the lattice's part in published calculations that have the electrons' scattering, three came within 15% and three were about 2 to 4 times too high, and four carbides and nitrides that we checked for their high values were 4 to 9 times too high."}, "notes": ["The crystal is taken as perfectly ordered, and any mixing of its elements on one kind of site, as in a solid solution, would usually lower the conductivity, and greatly if their masses differ widely.", "The conductivity is a mean over directions, for the perfect lattice as it is at 0 K, whether or not that survives to this temperature.", "The force constants were fitted to the forces in 64 randomly displaced supercells, without the long-range forces of Born charges, which need a gap.", "In r²SCAN the crystal has no gap, or one of under 0.1 eV. Heat that electrons carry, which is most of a good metal's, is left out, and so is their scattering of phonons. In our test, InAs, InSb and black phosphorus, whose calculated gaps are under 0.1 eV, came within 13% of their measured conductivities. Cu, TiC and θ-TaN came within 15% of the lattice's part in published calculations that have that scattering, but W was 4 times as high. Al was about 2 to 3.5 times as high as published even without it. TiN, HfN, TaC and NbC, which were checked for their high values, were 4 to 9 times as high as published lattice parts.", "The strongest bonds set the cubic forces' share, which says little of a loosely held atom.", "The carriers' medians are weighted by the heat that each mode carries, and that of the free path needn't be the product of the other two. These medians follow whichever modes still carry the heat, so more scattering can raise them.", "Branches are counted from the lowest at each wavevector.", "The phonons' mesh has 1,050 wavevectors, and a listed mode's share of the heat is that of all its equivalent wavevectors together. The modes nearest Γ also stand for the longer waves that the mesh misses, so their shares, and those of the lowest frequencies, depend on the mesh.", "Tunnelling between branches is in the conductivity, and is left out of the shares of the heat and of the medians.", "The 4f levels of Pr, which scatter phonons and hold heat in a real crystal, are left out.", "An element's sites are numbered in the order in which the structure lists them.", "The heat capacity and the diffusivity too are the vibrations' alone.", "The supercells' electrons are smeared by 0.2 eV, which weakens any anomaly that comes from the Fermi surface.", "Wavevectors q are in the reciprocal axes of the conventional cell.", "Our tests of these vibrations against measurement had no crystal with a partly filled 4f shell in the core.", "The values leave out spin–orbit coupling.", "The remaining notes are on the crystal's structure and ground state.", "One compound that might be among its lowest competing phases, Pr₄Yb₁₁S₂₂ (structure by analogy, space group C2/m, with 37 atoms in its primitive cell), went uncalculated, so the energy above the hull may be too low.", "Pr is calculated as trivalent, with its 4f electrons held in the core, so their moment and levels are left out. Its PAW file is pslibrary's, regenerated with an added f projector that was set by agreement with VASP.", "r²SCAN binds trivalent Yb too weakly, by about 0.6 eV for each Yb atom beyond its usual error, and divalent YbCl₂ by 0.4, in our tests against measurement. It also puts Yb's filled 4f levels too high, which narrows the gap of a compound of divalent Yb or closes it.", "The ground state's values with spin–orbit coupling are our DFT code's without it, plus the changes that VASP finds in r²SCAN, since our DFT code can't add it with our PAW files that hold 4f electrons in the core.", "r²SCAN can give a metal moments that are too large, or that the real one lacks, and can choose the wrong order."], "caution": "Some of these results are doubtful; see the notes after them.", "structure": {"cell": {"a": 3.918, "b": 12.61, "c": 9.549}, "sites": [["Pr", "4c", 0, 0.2531, 0.25], ["Yb", "4a", 0, 0, 0], ["S", "4c", 0, 0.915, 0.25], ["S", "8f", 0, 0.3574, 0.5644]], "relaxed_in": "r²SCAN", "starting_structure": "a calculated one from the Materials Project"}, "values": {"conductivity_W_per_m_K": 1.4, "conductivity_by_axis_W_per_m_K": {"a": 2.1, "b": 1.1, "c": 1.1}, "isotopically_pure_conductivity_W_per_m_K": 1.4, "conductivity_in_100_nm_grains_W_per_m_K": 1.1, "conductivity_by_axis_within_one_100_nm_grain_W_per_m_K": {"a": 1.7, "b": 0.8, "c": 0.88}, "frequency_below_which_heat_is_carried_in_100_nm_grains_cm-1": {"50%": 59, "90%": 137}, "percent_of_heat_by_the_lowest_three_branches_in_100_nm_grains": 55, "lattice_thermal_diffusivity_mm2_per_s": 0.81, "isochoric_heat_capacity_MJ_per_m3_K": 1.73, "heat_carriers": {"median_free_path_nm": 9.1, "median_speed_km_per_s": 2.1, "median_lifetime_ps": 4.6, "percent_of_heat_capacity_that_carries_half_the_heat": 1.3}, "frequency_below_which_heat_is_carried_cm-1": {"50%": 48, "90%": 125}, "percent_of_heat_by_frequency_cm-1": {"0 to 20": 11, "20 to 40": 30, "40 to 60": 20, "60 to 80": 13, "80 to 100": 10, "100 to 120": 5, "120 to 140": 4, "140 to 160": 2, "160 to 180": 1, "180 to 200": 0, "over 200": 5}, "percent_of_heat_by_branch": {"1": 17, "2": 20, "3": 26, "4": 3, "5": 6, "6": 3, "7 to 30": 24}, "modes_that_carry_the_most_heat": [{"branch": 3, "at": "q = (0, 1/5, 0)", "equivalent_wavevectors": 2, "frequency_cm-1": 21, "speed_km_per_s": 3.9, "lifetime_ps": 63, "percent_of_heat": 4.7}, {"branch": 3, "at": "q = (1/15, 0, 0)", "equivalent_wavevectors": 2, "frequency_cm-1": 29, "speed_km_per_s": 5.0, "lifetime_ps": 31, "percent_of_heat": 4.1}, {"branch": 2, "at": "q = (1/15, 1/5, 0)", "equivalent_wavevectors": 4, "frequency_cm-1": 19, "speed_km_per_s": 2.4, "lifetime_ps": 54, "percent_of_heat": 2.8}, {"branch": 3, "at": "q = (0, 0, 1/7)", "equivalent_wavevectors": 2, "frequency_cm-1": 23, "speed_km_per_s": 4.4, "lifetime_ps": 28, "percent_of_heat": 2.5}, {"branch": 3, "at": "q = (1/15, 0, 1/7)", "equivalent_wavevectors": 4, "frequency_cm-1": 35, "speed_km_per_s": 4.5, "lifetime_ps": 14, "percent_of_heat": 2.3}, {"branch": 3, "at": "q = (1/15, 1/5, 0)", "equivalent_wavevectors": 4, "frequency_cm-1": 36, "speed_km_per_s": 4.5, "lifetime_ps": 11, "percent_of_heat": 1.9}, {"branch": 3, "at": "q = (1/15, 1/5, 1/7)", "equivalent_wavevectors": 8, "frequency_cm-1": 41, "speed_km_per_s": 4.1, "lifetime_ps": 6.7, "percent_of_heat": 1.8}, {"branch": 2, "at": "q = (1/15, 0, 1/7)", "equivalent_wavevectors": 4, "frequency_cm-1": 21, "speed_km_per_s": 2.7, "lifetime_ps": 27, "percent_of_heat": 1.7}], "heat_capacity_weighted_anharmonic_linewidth_percent_of_frequency": 3.9, "cubic_forces_at_classical_thermal_displacements_percent_of_harmonic": 26, "four_phonon_percent_of_heat_carrying_phonons_scattering": 15, "tunnelling_percent_of_conductivity": 10}, "ground_state": {"method": "r²SCAN", "program": "our DFT code", "energy_above_hull_meV_per_atom": 16, "magnetic_order_without_the_4f_moments_of_Pr": "antiferromagnetic"}, "notes_on_the_results": {"notes": ["The forces are those of the antiferromagnetic state that was calculated, at 0 K. Its spins then have less symmetry than the crystal, so the fit averages the force constants over their domains, and misses the harmonic forces by 1.5%. Heat that the spins carry is left out, and so is their scattering of phonons. That scattering would lower the lattice's part, above all where the spins are disordered.", "The conductivity would be 17% higher without four-phonon scattering, and 2% lower in the relaxation-time approximation.", "Our own correction for the longest sound waves, which phono3py's mesh samples poorly, gives 11% of the conductivity.", "The grains' walls are taken to scatter every phonon. The conductivity in grains includes 0.14 W/(m K) of tunnelling, which was calculated again with the walls' scattering added to the modes' widths. The values by axis within one grain include tunnelling.", "Tunnelling isn't calculated again for the mean values without four-phonon scattering and with one isotope of each element, but is held at 0.13 W/(m K).", "By the fitted force constants, the lowest optical mode at Γ is 58 cm⁻¹, moving the atoms mostly along a, with 90% of its kinetic energy on Yb; and the lowest mode of the waves that double the cell, at q = (0, 0, 1/2), is 38 cm⁻¹, moving the atoms mostly along a, with 54% of its kinetic energy on Yb, 27% on Pr and 19% on S (13% on S2). Under 40 cm⁻¹ the fit can be off by tens of cm⁻¹, and can hide a weak instability. A mode can be low because its atoms are heavy, so these shares needn't show which atom is held most loosely.", "The fitted force constants give no imaginary phonon.", "Its stability wasn't tested further by a spectrum from frozen waves.", "The remaining notes are on the crystal's structure and ground state.", "With an open 4f shell on Yb, the crystal may really have a gap: in our tests r²SCAN left none in NaYbS₂, to which HSE06 gave 2.2 eV.", "Spin–orbit coupling takes the ground state's density of states at the Fermi level from 0.15 to 0.23 per eV per atom."]}, "run_times": {"this_property": ["Drawing of randomly displaced supercells: 2 s on 4 vCPUs (AMD EPYC).", "Our DFT code, r²SCAN single point, 67 runs (spin-polarised): from 2.2 min (60 atoms, 18 k-points) to 17 min (100 atoms, 40 k-points) on 16 vCPUs (AMD EPYC), summing to 6.4 h.", "Our DFT code, r²SCAN single point (100 atoms, 40 k-points, spin-polarised): 10 min on 32 vCPUs (AMD EPYC).", "phono3py and FourPhonon, phonon Boltzmann transport with three-phonon scattering and randomly sampled four-phonon processes, after a fit of force constants to given forces (10 atoms, 1,050 three-phonon q-points): 3.8 min on 16 vCPUs (AMD EPYC).", "Together these used 109 vCPU-hours."]}}